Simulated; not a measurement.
{"formula": "Hf3VTe8", "space_group": "R-3m", "property": "Bader charges", "method": {"name": "r²SCAN+rVV10, with Bader's analysis of the density", "program": "our DFT code", "known_error": "In our tests on over 100 crystals, our DFT code's and VASP's mean charges of an element differed by 0.01 e in the median, and by about 0.3 e at most, in perchlorates, where our DFT code's match a calculation with all the electrons."}, "notes": ["A Bader charge is not an oxidation state: in a salt it's usually smaller, and in an alloy it also counts how the atoms share the space.", "Our own script averages the atoms' charges, and gives any maximum of the density on a bond between two like atoms of a non-metal or metalloid to those atoms.", "Electrons between the atoms, as in an electride, count as an atom's unless the density has a maximum there.", "The values leave out spin–orbit coupling.", "The remaining notes are on the crystal's structure and ground state.", "r²SCAN+rVV10 can give a metal moments that are too large, or that the real one lacks, and can choose the wrong order."], "caution": "The crystal's structure or ground state is in some doubt; see the notes after the results.", "values": {"mean_charges_e": {"Hf": 1.78, "V": 1.17, "Te": -0.82}, "mean_basin_volumes_Å3": {"Hf": 14.7, "V": 12.2, "Te": 38.8}}, "structure": {"cell": {"a": 7.766, "c": 21.033}, "sites": [["Hf", "9d", 0.5, 0, 0.5], ["V", "3b", 0, 0, 0.5], ["Te", "6c", 0, 0, 0.2521], ["Te", "18h", 0.1623, 0.8377, 0.5828]], "relaxed_in": "r²SCAN+rVV10", "starting_structure": "a calculated one from the Alexandria database"}, "ground_state": {"method": "r²SCAN+rVV10", "program": "our DFT code", "energy_above_hull_meV_per_atom": 52, "magnetic_order": "ferromagnetic", "kind_of_order_is_decided_in_this_method": false}, "notes_on_the_results": {"notes": ["The remaining notes are on the crystal's structure and ground state.", "The crystal's relaxation began in space group C2/m with 12 atoms in the primitive cell, and ended within 0.03 Å of the higher symmetry of space group R-3m.", "The magnetic order is undecided, since the lowest states are too close to rank with confidence."]}, "run_times": {"this_property": ["Our DFT code, r²SCAN+rVV10 single point with Bader charges (12 atoms, 288 k-points, spin-polarised): 1.9 min on 16 vCPUs (AMD EPYC)."]}}